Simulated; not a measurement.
{"formula": "ZnCO3", "space_group": "R-3c", "property": "point defect", "of": {"defect": "Cl on O's site"}, "method": {"name": "r²SCAN supercell at one k-point, searched from several starting structures in PBEsol, corrected for its size, and set against HSE06's band edges", "program": "VASP 6.6.1, with our DFT code for the band edges and the permittivity, and pydefect 0.10.1 for the correction", "known_error": "Twenty donors' levels were 0.15 eV from measured ones on average, but the seven deeper than 0.1 eV were 0.4 off and the worst 1.4; formation energies were 0.5 eV off for Schottky and Frenkel pairs, nearly all in halides, and a like calculation of neutral oxygen vacancies was 0.8 eV off."}, "notes": ["Charges from +1 to −1 were calculated, in a supercell of 110 atoms whose images lie 10.3 Å apart. There, at one mean-value k-point, away from Γ, VASP relaxed eleven defect structures with PBEsol, and then, with r²SCAN, the best at each charge that the defect held. A relaxation stops, often at its first step in the second functional, once it is predicted to gain under 4 meV more in the first or 8 meV in the second, and that gain is counted. One that runs out of steps may have up to 50 meV left. The size correction (after Kumagai and Oba) uses a static permittivity of 8.9 to 10.1 by axis.", "Cl₂ and O₂ are taken as no richer than at 1000 K and 1 bar, and all else is at 0 K.", "The remaining notes are on the crystal's structure and ground state.", "The gap in r²SCAN is typically 20 to 30% too narrow, by our tests."], "caution": "Some of these results are doubtful; see the notes after them.", "structure": {"cell": {"a": 4.65, "c": 14.959}, "sites": [["Zn", "6b", 0, 0, 0], ["C", "6a", 0, 0, 0.25], ["O", "18e", 0.2763, 0, 0.25]], "relaxed_in": "r²SCAN", "starting_structure": "a measured one from the Crystallography Open Database"}, "values": {"host_band_gap_eV": 5.83, "stable_charges": [1, -1], "transition_levels": [{"charges": "+1/-1", "above_valence_band_eV": 3.9, "below_conduction_band_eV": 1.93}], "formation_energy_with_fermi_level_at_valence_band_top_eV": {"+1": 0.37, "0": 4.44, "-1": 8.16}, "formation_energy_with_fermi_level_in_mid_gap_eV": 3.28, "growth_for_these_energies": {"favours_the_defect": "most", "chemical_potentials_from_elements_at_0_K_eV": {"Cl": -1.21, "O": -2.05}, "in_equilibrium_with": ["elemental C", "solid CO₂ from the Materials Project", "solid ZnCl₂ from the Materials Project"]}, "capture_of_a_carrier": {"charge_before": -1, "captures": "hole", "zero_phonon_line_eV": 3.73, "relaxation_energy_eV": 2.08, "mean_phonon_energy_meV": 60, "huang_rhys_factor": null, "classical_barrier_to_nonradiative_capture_eV": 0.33, "emission_peak_if_radiative_eV": 1.65, "emission_width_at_300_K_eV": 0.92}}, "ground_state": {"method": "r²SCAN", "program": "our DFT code", "energy_above_hull_meV_per_atom": 0, "magnetic_order": "none"}, "notes_on_the_results": {"notes": ["Aligned by the mean electrostatic potential, HSE06's valence-band top lies 0.97 eV below r²SCAN's, and its conduction-band bottom 0.48 eV above r²SCAN's, whose gap is 4.37 eV with the supercell's settings. Unless it is said below, a deep level stays put while those edges move, so its depth changes by that edge's shift.", "The level (+1/−1) takes more than one electron at once (negative U), and there the charge 0 lies 0.17 eV higher.", "At a charge of +1, it has 1 C at 1.76 Å and 2 Zn at 2.37 Å, where O had 1 C at 1.29 Å and 2 Zn at 2.11 Å. At a charge of −1, it has 2 Zn at 2.21 Å and 1 O at 2.59 Å, where O had 1 C at 1.29 Å, 2 Zn at 2.11 Å and 1 O at 2.23 Å (of which 1 C is now 2.71 Å away), and one C atom has moved 1.3 Å away from the defect's site.", "At a charge of −1 the defect can capture a hole from the valence-band top, which frees 3.73 eV. The atoms then move, by 6.6 amu^½ Å in mass-weighted distance, and give 2.08 eV to phonons, so the emission peaks at 1.65 eV. Of that relaxation, 0.36 eV is the correction for the cell's size, mostly for the ions' polarisation beyond it. The motion and its forces are only those within the cell. By the forces that set off that motion, the phonons' mean energy is 60 meV, and so the Huang–Rhys factor is 35. That makes the band 0.83 eV wide at half its height in the cold, and 0.92 eV at 300 K. The two states' parabolas cross 0.33 eV up, which is the classical barrier to capture without light. Any error in HSE06's gap passes into these energies. This capture is at the level (0/−1), 3.73 eV above the valence-band top and 2.10 eV below the conduction-band bottom. That isn't among the levels above, since the state at a charge of 0 misses being stable by 0.17 eV where it comes nearest. In that state, with one unpaired electron and 56% of the atoms' spin on one C, it has 1 C at 1.92 Å and 2 Zn at 2.28 Å, where O had 1 C at 1.29 Å and 2 Zn at 2.11 Å. Stiff modes rule the phonons' mean energy, and far softer ones the atoms' motion, so that Huang–Rhys factor can't be trusted. The hole is taken from its band's edge, though by this method it first traps itself in this crystal, by 0.37 eV, which would lower the zero-phonon line by as much. In our tests in GaN, this method's emission peaks were 0.15 to 0.9 eV too low.", "Only the nearest neighbours are listed, so longer bonds may be left out. HSE06 often makes so wide a gap too narrow, by a few tenths of an eV or, in the widest, by over 2 eV, so levels may lie further from one edge or both than is given, and one just inside the true gap may be missed. The edges' error also passes into the formation energies of charged states, and of those with a shallow or localised carrier.", "The remaining notes are on the crystal's structure and ground state.", "Learned potentials relaxed some other structures of this formula and put them higher, and DFT didn't calculate them, so one may still be lower."]}, "run_times": {"this_property": ["Our DFT code, r²SCAN single point (10 atoms, 100 k-points): 6 s on 4 vCPUs (AMD EPYC).", "Our DFT code, HSE06 single point with band energies (10 atoms, 4×4×4 k-mesh, bands at 2 k-points): 12 s on 16 vCPUs (AMD EPYC).", "Our DFT code, r²SCAN single point with band energies (10 atoms, 200 k-points, bands at 4 k-points): 6 s on 4 vCPUs (AMD EPYC).", "Our DFT code, r²SCAN DFPT Γ-point phonons, permittivity and Born charges with their ground state (10 atoms, 100 k-points, further k-points of its own for the field's response): 12 s on 16 vCPUs (AMD EPYC).", "pydefect, finite-size charge corrections, 11 runs: 2 to 3 s each on 4 vCPUs (AMD EPYC), summing to 25 s.", "Its runs, timed or not, include those on the perfect crystal, and any on an element, but not those behind its hull of competing phases."]}}